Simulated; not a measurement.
{"formula": "CrRuIrGa", "space_group": "F-43m", "property": "band gap", "method": {"name": "HSE06, without phonons or spin–orbit coupling", "program": "dft", "known_error": "In our tests on 44 magnetic insulators of 3d metals, HSE06 missed the measured gap, mostly an edge of absorption, by 0.7 eV on average, and was usually too wide."}, "notes": ["Whether the gap is direct is judged in the zone of the magnetic cell, which is 4 times as large as the crystal's primitive cell and folds its bands.", "HSE06 can open a false gap in a magnetic chalcogenide, pnictide or intermetallic compound of V, Cr, Fe, Co or Ni that is really a metal, or make a real gap far too wide: in one of our tests three times the measured one.", "HSE06 with spin–orbit coupling isn't set up here for magnets.", "Spin–orbit coupling, which is left out, may change this gap.", "The remaining notes are on the crystal's structure and ground state.", "r²SCAN can choose the wrong magnetic order, or give one to a crystal that really has none."], "caution": "The crystal's structure or ground state is in some doubt; see the notes after the results.", "values": {"band_gap_eV": 0.39, "gap_type": "direct", "least_direct_gap_eV": 0.39, "band_gap_with_spin_orbit_eV": null}, "structure": {"cell": {"a": 5.994}, "sites": [["Cr", "4a", 0, 0, 0], ["Ru", "4c", 0.25, 0.25, 0.25], ["Ir", "4d", 0.75, 0.75, 0.75], ["Ga", "4b", 0.5, 0.5, 0.5]], "relaxed_in": "r²SCAN", "starting_structure": "a calculated one from the Alexandria database"}, "ground_state": {"method": "r²SCAN", "program": "dft", "energy_above_hull_meV_per_atom": 0, "band_gap_eV": 0.08, "band_gap_with_spin_orbit_eV": 0.0, "magnetic_order": "antiferromagnetic"}, "notes_on_the_results": {"notes": ["The remaining notes are on the crystal's structure and ground state.", "Calculated moments can open a gap as narrow as this crystal's in one that is really a metal, as r²SCAN's do in TaSe₂, though a real gap may also be wider."]}, "run_times": {"this_property": ["HSE06 single point with band energies, 2 runs (16 atoms, 32 k-points, spin-polarised): 75 s (bands at 3 k-points) and 82 s (bands at 4 k-points) on 16 vCPUs (AMD EPYC).", "HSE06 single point (16 atoms, 32 k-points, spin-polarised): 45 s on 16 vCPUs (AMD EPYC).", "Together these used 54 vCPU-minutes."]}}